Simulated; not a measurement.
{"defect": "a vacancy of N", "passivant": "2 F", "place": "1.4 Å into the amorphous Si₃N₄ from interface 2, the N face, (000-1), of Al₀.₂₅Ga₀.₇₅N under Si₃N₄", "stack": "Si₃N₄ on the polar faces of Al₀.₂₅Ga₀.₇₅N", "series": ["the passivants of one N vacancy (at N274, a vacancy of N) in a stack of Si₃N₄ on the polar faces of Al₀.₂₅Ga₀.₇₅N, by the passivant", "2 F, at the vacancy that N274 leaves in a stack of Si₃N₄ on the polar faces of Al₀.₂₅Ga₀.₇₅N, and in stacks of the same bonding, by the channel's share of Al"], "model": "The clean cell has 292 atoms and is 11.5 × 11.5 Å in the plane. It repeats 12 Å of Al₀.₂₅Ga₀.₇₅N and 11 Å of amorphous Si₃N₄, with no vacuum. In the plane the Al₀.₂₅Ga₀.₇₅N has r²SCAN's lattice constant of GaN (a = 3.184 Å). About a quarter of each plane's cations are Al, at random, but its band edges are an ordered alloy's. The film is one small network of about 3.0 g/cm³, which stands in for the glass. 10% of its atoms are H, which its band edges and permittivity leave out. Interface 1 has ten Ga–N and three Al–N bonds to the film. Interface 2 has seven N–Si bonds to the film, with three threefold N atoms left unbonded to it. Both faces' bonding was chosen by counting electrons, to fill every bond and to offset the crystal's polarisation. In r²SCAN the highest filled level, which lies mostly on N in the film, is 0.5 eV over the channel's valence edge. The cell has one twofold N atom, five fourfold N atoms and one fivefold Si atom. The cell has the bonds of a model of Si₃N₄ on the polar faces of GaN. That is one of 48 networks that were annealed by switching bonds under a model of springs, with 21 H atoms on chosen sorts of site. The learned potential PET-MAD relaxed the lowest, and r²SCAN chose among eight for a low energy, a clean gap, a small field in the channel and a usual density. The cell was aged until 47 anneals and pushes with PET-MAD proposed nothing that r²SCAN put 0.01 eV lower. r²SCAN then relaxed its atoms and its period. A real interface has many local structures, and this is only one.", "method": "Plane-wave PAW DFT in our DFT code, with waves that fade out about a cutoff of 510 eV and end at 561, the one k-point (¼, ¼, ¼) and 0.01 eV of Gaussian smearing. The meta-GGA r²SCAN and the screened hybrid HSE06 each relaxed all the atoms, at a fixed lattice. The learned potential PET-MAD, which knows no charge, relaxed 72 starts of the bare defect and 94 with the passivant, and proposed their forms. Rough neutral single points, and then the relaxed states' orbitals, suggested which charges could be stable with the Fermi level between about 0.0 and 5.0 eV on HSE06's scale below. No charge past ±4 was tried, nor past ±2 in a cell that differs from the clean one only by an O atom or an added H. r²SCAN relaxed the likeliest forms, and any that were built by rule, with the charge +4, +3, +2, +1, 0 or −1 when bare and +4, +3, +2, +1, 0, −1, −2 or −3 with the passivant. In each charge that the bare defect or the passivated one held, it also relaxed any new form among the lowest two that another learned potential found from those forms and 32 or more distortions. For the bare and the passivated defect that search had two rounds, whose starts and forms are counted together, repeats included. The second had more and other distortions, and handed up to twice as many forms to r²SCAN. The search also started again from lower forms that other searches of this cell had reached. The bare defect's new moves were then tried in the passivated cell too. After that, each cell was started from the other's stable states, with the passivant taken out or put in as ions. HSE06 relaxed the lowest of them, and further starts. Each charge's lowest state was then solved again with a free spin and a search for lower electronic states. A charge counts only if it stays at the defect, and its periodic images are removed by this study's own solution of Komsa and Pasquarello's model for layered dielectrics. The single points are only of the charges that HSE06 holds. So small a cell can't show a shallow level. A layer's band edges are calculated apart, in the same functional on a k-mesh, and lined up by the potential at its inner atoms. They are the bulk material's, and lack a thin layer's confinement, though a monolayer's are those of the lone sheet. A crystal's have r²SCAN's shift from spin–orbit coupling, which nothing else has, and a glass's lie in the tails of its bands. No energy has vibrations or temperature.", "known_errors": "Against 10 measured activation energies of H₂'s reaction with dangling bonds and of the H's loss, with zero-point terms, HSE06 was 0.35 eV off on average (16% of their size). That missed our marks, but beat predicting no change between like cases. The others' mean misses were: HISS 0.36 eV (17%), r²SCAN 0.39 eV (18%). At the Si and Ge of a channel, its barriers counted from H₂ in the gas were on average 0.33 eV too low (21%), and its energies to free an H atom 0.48 eV too high (18%). Some of the measured barriers count from H₂ dissolved in the oxide, which could move that first error by 0.1 eV (6%) either way. Those are all in Si, SiGe, SiC or SiO₂, and no other material's, passivant's or step's energy was checked. r²SCAN's anharmonic X–H stretches were on average 2.6% from 12 measured ones, some of them on free surfaces. That failed our check, as it did no better between like cases than predicting no change. Against 10 measured levels of dangling bonds at Si and SiC under SiO₂, HSE06 was 0.58 eV off on average (28% of the gap). That failed our check, as it did no better between like cases than predicting no change. On Si its +1/0 levels were on average 0.31 eV too low (28%), and its 0/−1 levels 0.13 eV too high (12%). On SiC those of a C adatom over a second-layer C, which may not be the measured centre, were 2.01 eV too high (62%). On the hollow site, which was tried afterwards, its +1/0 level was 0.43 eV too low (13%), and its 0/−1 level 0.92 eV too high (28%). Against 46 measured levels of main-group defects in bulk crystals, placed in the middle of such stacks' channels, HSE06 gave a value for 43, and was 0.13 eV off on average (7% of the gap). That missed our marks, but beat predicting no change between like cases. Against 24 measured levels of transition metals placed likewise, HSE06 was 0.18 eV off on average (13% of the gap). That passed our check. Against 9 measured levels in insulators, which are less surely assigned, HSE06 gave a value for 7, and was 0.54 eV off on average (8% of the insulator's calculated gap), mostly too low. That missed our marks, but beat predicting no change between like cases. Against 36 measured valence offsets at insulators, HSE06 was 0.73 eV off on average (36% of their size), mostly too low. That missed our marks, but beat predicting no change between like cases. HSE06's isotropic hyperfine couplings were a median of 22% from 9 measured ones. That missed our marks, but beat predicting no change between like cases. This stack's HSE06 barrier for holes from Al₀.₂₅Ga₀.₇₅N into amorphous Si₃N₄, at its (0001) face, is 0.83 eV (19% of the latter layer's calculated gap) under one laboratory's measurement. This stack's HSE06 barrier for electrons from Al₀.₂₅Ga₀.₇₅N into amorphous Si₃N₄, at its (0001) face, is 0.70 eV (94%) over one laboratory's measurement. At the nitride's K centre (a dangling bond on Si with three N behind it), HSE06 had the neutral's spin on that Si, as measured, at 6 of 6 sites, and the measured negative U at 2 of 6 sites (with no value at 1). The mean of its two levels was 1.22 eV too low (27% of the gap). This is no independent check. A 4×4 k-mesh moved r²SCAN's formation energies of seven defects by up to 0.03 eV (about 1%) in a stack on Si that is 12 Å wide, and a Si vacancy's by 0.18 eV (about 5%) in one of 11 Å. The search for forms had one round unless the method says two, and it can miss a lower one, above all in a glass. After one round, a harder search put some charge over 0.1 eV lower in r²SCAN in 18 of 70 random defects, by 0.55 eV on average (19% of those formation energies) and up to 1.3. After two, a third round did so in 8 of 50 others, by 0.47 eV on average (23% of those formation energies) and up to 1.0. A state with fewer than two unpaired electrons had our DFT code's light search for lower electronic states, and its standard one lowered none of 180 such states. In 139 defects, VASP's r²SCAN levels on the same structures differed by 0.02 eV on average (0.8% of the first layer's HSE06 gap). In 73 cases drawn at random, a wider search from another seed found a passivated form over 0.1 eV lower in r²SCAN for 21, by up to 3.44 eV (74% of its binding energy). In 69 cases, VASP's r²SCAN binding energy on the same structures differed by 0.03 eV on average (0.5%).", "notes": ["In HSE06's charge −2 the passivant has left the defect's own atoms, and bonds to Si221 and Si232.", "In HSE06's charge −3 the passivant has left the defect's own atoms, and bonds to Si221 and Si232.", "The lone interstitial: In HSE06's charge −1 it brings the new bonds Si190–N245, Si206–N269 and Si206–F293. Charge +1 is lower in part of the gap, with holes in a new bond between two of the stack's anions beside the F.", "In HSE06 the valence band of amorphous Si₃N₄ reaches into the gap of Al₀.₂₅Ga₀.₇₅N, to 0.55 eV, so a level or a Fermi level under that lies in that band.", "At a level outside the gap of Al₀.₂₅Ga₀.₇₅N, one of the two charges would in time give its carrier to those bands. It stays at the defect here, since this thin cell's gap is wider or its own atoms hold it.", "Bare: A level within about 1 eV of an edge of amorphous Si₃N₄ may be that of a carrier which the glass traps by itself, beside the defect.", "With the passivant: A level within about 1 eV of an edge of amorphous Si₃N₄ may be that of a carrier which the glass traps by itself, beside the defect.", "With the passivant: In charge −2 it lies 2.9 Å into the amorphous Si₃N₄ from interface 2, the N face, (000-1), of Al₀.₂₅Ga₀.₇₅N under Si₃N₄.", "With the passivant: In charge −3 it lies 2.9 Å into the amorphous Si₃N₄ from interface 2, the N face, (000-1), of Al₀.₂₅Ga₀.₇₅N under Si₃N₄."], "conventions": "Edges, levels and orbitals count from each functional's own valence edge of Al₀.₂₅Ga₀.₇₅N, where that layer comes nearest to the bare defect, though a lone interstitial inside that layer counts from the edge at its own place. A built-in field makes that edge vary with depth, which moves any energy that changes the charge. A binding energy is what it takes to remove the passivant, and a reaction energy is negative where passivation gives energy off. An energy at an edge or at mid-gap has the Fermi level there in Al₀.₂₅Ga₀.₇₅N, and each defect in its lowest held charge. Atoms keep their numbers in the clean stack, added ones follow those, and z runs across the layers. Each near atom is at its periodic image nearest the defect, so a bond may cross the cell's edge. An IAO charge is an atom's charge in our DFT code's intrinsic atomic orbitals.", "band_edges_eV": {"HSE06": {"Al₀.₂₅Ga₀.₇₅N": {"valence": 0.0, "conduction": 3.72}, "amorphous Si₃N₄": {"valence": 0.55, "conduction": 4.99}}, "HISS": {"Al₀.₂₅Ga₀.₇₅N": {"valence": 0.0, "conduction": 4.6}, "amorphous Si₃N₄": {"valence": 0.5, "conduction": 5.78}}, "TASK": {"Al₀.₂₅Ga₀.₇₅N": {"valence": 0.0, "conduction": 3.68}, "amorphous Si₃N₄": {"valence": 0.63, "conduction": 5.15}}, "r²SCAN": {"Al₀.₂₅Ga₀.₇₅N": {"valence": 0.0, "conduction": 2.9}, "amorphous Si₃N₄": {"valence": 0.63, "conduction": 4.18}}, "G₀W₀ from HSE06, in the bulk crystal, on HSE06's scale, with no like correction to the defect's levels": {"known_error": "G₀W₀'s edges aren't shown to be better than the hybrids'. It has no vertex terms or vibrations, its gap of Si is 1.41 eV, or 26% over the 1.12 measured at room temperature, and a start from r²SCAN made seven crystals' gaps 6 to 15% narrower.", "Al₀.₂₅Ga₀.₇₅N": {"valence": -0.83, "conduction": 3.66}}}, "binding_energy_eV": {"against 2 free F atoms": {"with both in charge +2": {"HSE06": 9.88, "HISS": 10.66}, "with both in charge +1": {"HSE06": 8.64, "HISS": 8.94, "r²SCAN": 9.23}, "with both in charge 0": {"HSE06": 9.44, "HISS": 10.13, "r²SCAN": 9.91}, "with both in charge −1": {"HSE06": 10.27, "HISS": 11.06, "r²SCAN": 10.72}, "at the valence edge": {"HSE06": 9.59, "HISS": 10.11, "r²SCAN": 9.7}, "at mid-gap": {"HSE06": 8.64, "HISS": 8.94, "r²SCAN": 9.23}, "at the conduction edge": {"HSE06": 10.27, "HISS": 11.06, "r²SCAN": 10.72}}, "against 2 separate atoms of interstitial F, as found at one place 4.7 Å into the amorphous Si₃N₄": {"at the valence edge, with that as the fluoride ion": {"HSE06": 7.97, "r²SCAN": 6.08}, "at mid-gap, with that as the fluoride ion": {"HSE06": 3.3, "r²SCAN": 2.72}, "at the conduction edge, with that as the fluoride ion": {"HSE06": 1.2, "r²SCAN": 1.31}, "at the valence edge, with that in its lowest charge, which in HSE06 is +1": {"HSE06": -2.84, "r²SCAN": -1.53}, "at mid-gap, with that in its lowest charge, which in HSE06 is +1": {"HSE06": -0.07, "r²SCAN": 0.91}}}, "reaction_energy_at_mid-gap_eV": {"exchanging atoms with F₂ molecules": {"HSE06": -7.09, "HISS": -7.64, "r²SCAN": -7.52}, "from 2 HF, giving off H₂": {"HSE06": -1.28, "HISS": -1.56, "r²SCAN": -1.89}}, "effect on the gap of Al₀.₂₅Ga₀.₇₅N": {"bare, it has a deep level in the gap; with the passivant, it has a deep level in the gap": ["HSE06", "HISS", "TASK", "r²SCAN"]}, "lowest_held_charges_as_the_Fermi_level_rises_through_that_gap": {"bare": {"HSE06": ["+1", "−1"], "HISS": ["+3", "+1", "−1"], "TASK": ["+1", "−1"], "r²SCAN": ["+1", "−1"]}, "passivated": {"HSE06": ["+2", "+1", "−1"], "HISS": ["+2", "+1", "−1"], "TASK": ["+2", "+1", "−1"], "r²SCAN": ["+2", "+1", "−1"]}}, "charge_transition_levels_eV": {"bare": {"+3/+2, which are never the lowest together in HSE06": {"HSE06": 0.18, "HISS": 0.56, "TASK": -0.3}, "+3/+1": {"HSE06": -0.06, "HISS": 0.2, "TASK": -0.46}, "+2/+1, which are never the lowest together in HSE06": {"HSE06": -0.29, "HISS": -0.15, "TASK": -0.62}, "+1/0, which are never the lowest together in HSE06": {"HSE06": 3.99, "HISS": 4.53, "TASK": 3.61, "r²SCAN": 3.21}, "+1/−1": {"HSE06": 3.2, "HISS": 3.68, "TASK": 2.78, "r²SCAN": 2.53}, "0/−1, which are never the lowest together in HSE06": {"HSE06": 2.41, "HISS": 2.82, "TASK": 1.96, "r²SCAN": 1.85}}, "passivated": {"+2/+1": {"HSE06": 0.95, "HISS": 1.57, "TASK": 0.43, "r²SCAN": 0.46}, "+1/0, which are never the lowest together in HSE06": {"HSE06": 3.18, "HISS": 3.34, "TASK": 3.22, "r²SCAN": 2.53}, "+1/−1": {"HSE06": 2.39, "HISS": 2.61, "TASK": 2.21, "r²SCAN": 1.79}, "0/−1, which are never the lowest together in HSE06": {"HSE06": 1.59, "HISS": 1.89, "TASK": 1.2, "r²SCAN": 1.04}, "−1/−2, which are never the lowest together in HSE06": {"HSE06": 5.82, "HISS": 6.64, "TASK": 5.3, "r²SCAN": 5.16}, "−1/−3": {"HSE06": 4.42, "HISS": 5.05, "TASK": 3.96, "r²SCAN": 3.81}, "−2/−3, which are never the lowest together in HSE06": {"HSE06": 3.01, "HISS": 3.47, "TASK": 2.62, "r²SCAN": 2.46}}}, "agreement_of_the_functionals": {"spread_of_the_binding_energy_at_mid-gap": "0.59 eV, or 7% of HSE06's binding energy", "all_give_the_reaction_with_the_elements_one_sign": true}, "bare_at_mid-gap_in_HSE06": [{"charge": "+1", "net_spin_moment_mu_B": 0, "atoms": [{"atom": "Si187", "bonds_angstrom": {"N251": 1.746, "N292": 1.754, "N258": 1.818, "Si226": 2.351}, "bond_angles_degrees": [103.5, 105.5, 109.4, 110.7, 113.0, 114.2], "iao_charge": 1.08, "iao_charge_in_the_clean_stack": 1.45}, {"atom": "Si192", "bonds_angstrom": {"N254": 1.72, "N251": 1.763, "N2": 1.769, "N244": 1.773}, "bond_angles_degrees": [85.9, 102.2, 112.1, 112.5, 113.9, 129.9], "iao_charge": 1.44, "iao_charge_in_the_clean_stack": 1.42}, {"atom": "Si188", "bonds_angstrom": {"N249": 1.67, "N259": 1.695, "N4": 1.752, "N7": 1.915}, "bond_angles_degrees": [95.2, 107.2, 108.6, 112.6, 115.9, 116.3], "iao_charge": 1.48, "iao_charge_in_the_clean_stack": 1.49}, {"atom": "Si226", "bonds_angstrom": {"N277": 1.696, "N179": 1.724, "N282": 1.8, "Si187": 2.351}, "bond_angles_degrees": [98.1, 100.9, 106.7, 114.5, 114.7, 122.5], "iao_charge": 1.14, "iao_charge_in_the_clean_stack": 1.49}, {"atom": "N251", "bonds_angstrom": {"Si187": 1.746, "Si192": 1.763, "Si221": 1.838}, "bond_angles_degrees": [87.9, 115.8, 128.8], "iao_charge": -1.06, "iao_charge_in_the_clean_stack": -1.05}], "distances_across_the_defect_angstrom": {"Si187–Si192": 2.97, "Si192–Si188": 4.92, "Si187–Si188": 4.97}, "new_bonds_angstrom": {"N7–Si188": 1.92, "Si187–Si226": 2.35, "Si192–N251": 1.76}, "broken_bonds_angstrom": {"Si226–N251": 3.36}, "largest_move_of_a_host_atom_angstrom": {"within 5 Å": 1.45, "beyond": 0.98}, "included_correction_for_periodic_images_eV": 0.1}], "passivated_in_HSE06": [{"charge": "+2", "net_spin_moment_mu_B": 1, "atoms": [{"atom": "F293", "bonds_angstrom": {"Si192": 1.716, "Si187": 1.779}, "bond_angles_degrees": [122.7], "iao_charge": -0.42}, {"atom": "F294", "bonds_angstrom": {"Si221": 1.612}, "iao_charge": -0.52}, {"atom": "Si187", "bonds_angstrom": {"N251": 1.669, "N292": 1.683, "N258": 1.704, "F293": 1.779}, "bond_angles_degrees": [97.9, 99.4, 102.1, 116.8, 117.1, 117.6], "iao_charge": 1.58, "iao_charge_in_the_clean_stack": 1.45}, {"atom": "Si192", "bonds_angstrom": {"N254": 1.682, "N2": 1.699, "F293": 1.716, "N244": 1.751}, "bond_angles_degrees": [103.1, 103.2, 104.5, 112.7, 113.5, 117.7], "iao_charge": 1.54, "iao_charge_in_the_clean_stack": 1.42}, {"atom": "Si188", "bonds_angstrom": {"N249": 1.677, "N259": 1.694, "N4": 1.749, "N7": 1.913}, "bond_angles_degrees": [95.4, 107.8, 108.4, 112.6, 115.1, 116.8], "iao_charge": 1.48, "iao_charge_in_the_clean_stack": 1.49}, {"atom": "N9", "bonds_angstrom": {"Al30": 1.894, "Ga25": 1.928, "Al16": 1.936}, "bond_angles_degrees": [110.5, 119.9, 123.9], "iao_charge": -0.68, "iao_charge_in_the_clean_stack": -0.96}, {"atom": "Si221", "bonds_angstrom": {"F294": 1.612, "N183": 1.73, "N251": 1.741, "N244": 1.803}, "bond_angles_degrees": [96.1, 101.4, 103.2, 105.7, 119.7, 125.7], "iao_charge": 1.61, "iao_charge_in_the_clean_stack": 1.44}], "distances_across_the_defect_angstrom": {"Si187–Si192": 3.07, "Si187–Si188": 4.78, "Si192–Si188": 4.84}, "new_bonds_angstrom": {"N7–Si188": 1.91, "Si187–F293": 1.78, "Si192–F293": 1.72, "Si221–F294": 1.61}, "broken_bonds_angstrom": {"N9–Si221": 3.12}, "largest_move_of_a_host_atom_angstrom": {"within 5 Å": 1.46, "beyond": 0.51}, "hirshfeld_spins": {"N9": 0.73}, "hyperfine_couplings_MHz": [{"atom": "F294", "isotope": "F-19", "isotropic": 159.9, "principal_values": [93.1, 93.4, 293.2]}, {"atom": "N9", "isotope": "N-14", "isotropic": 30.4, "principal_values": [-9.4, -8.6, 109.1]}, {"atom": "Al30", "isotope": "Al-27", "isotropic": -29.0, "principal_values": [-29.9, -29.5, -27.6]}, {"atom": "Al16", "isotope": "Al-27", "isotropic": -24.4, "principal_values": [-25.1, -24.8, -23.4]}], "localised_orbitals": [{"eV": 1.72, "spin": "down", "filling": 0.0, "share_on_the_near_atoms": 0.78, "largest_shares": {"N9": 0.66}}], "included_correction_for_periodic_images_eV": 0.45}, {"charge": "+1", "net_spin_moment_mu_B": 0, "atoms": [{"atom": "F293", "bonds_angstrom": {"Si192": 1.718, "Si187": 1.791}, "bond_angles_degrees": [119.4], "iao_charge": -0.43}, {"atom": "F294", "bonds_angstrom": {"Si221": 1.638}, "iao_charge": -0.54}, {"atom": "Si187", "bonds_angstrom": {"N251": 1.65, "N292": 1.697, "N258": 1.725, "F293": 1.791}, "bond_angles_degrees": [96.7, 98.9, 101.8, 113.3, 119.2, 120.1], "iao_charge": 1.54, "iao_charge_in_the_clean_stack": 1.45}, {"atom": "Si192", "bonds_angstrom": {"N254": 1.681, "N2": 1.705, "N244": 1.716, "F293": 1.718}, "bond_angles_degrees": [101.1, 103.8, 105.1, 112.7, 115.1, 116.7], "iao_charge": 1.53, "iao_charge_in_the_clean_stack": 1.42}, {"atom": "Si188", "bonds_angstrom": {"N249": 1.677, "N259": 1.696, "N4": 1.753, "N7": 1.896}, "bond_angles_degrees": [95.7, 107.3, 108.5, 112.6, 114.9, 117.0], "iao_charge": 1.48, "iao_charge_in_the_clean_stack": 1.49}], "distances_across_the_defect_angstrom": {"Si187–Si192": 3.03, "Si187–Si188": 4.78, "Si192–Si188": 4.83}, "new_bonds_angstrom": {"N7–Si188": 1.9, "Si187–F293": 1.79, "Si192–F293": 1.72, "Si221–F294": 1.64}, "largest_move_of_a_host_atom_angstrom": {"within 5 Å": 1.47, "beyond": 0.49}, "included_correction_for_periodic_images_eV": 0.11, "near_atoms_angstrom": {"F293": [0.06, 0.25, -0.31], "Si192": [-0.94, 1.51, 0.28], "Si187": [-0.13, -0.3, -2.01], "N2": [-0.61, 1.43, 1.96], "F294": [-1.68, -2.05, 0.07], "N251": [-1.72, -0.75, -1.95], "N244": [-2.53, 1.1, -0.21], "N292": [1.07, -1.49, -2.12], "Al16": [-1.05, -0.37, 2.59], "Si221": [-2.73, -0.83, -0.21], "N254": [-0.31, 2.89, -0.43], "N258": [0.31, 1.19, -2.75], "H172": [-1.07, -2.66, -1.65], "N249": [3.19, -0.96, -0.19], "N4": [2.64, 0.66, 2.09], "N9": [-2.83, -0.78, 1.81], "Ga18": [1.27, 2.02, 2.52], "Si188": [3.72, 0.32, 0.76], "N259": [3.78, 1.71, -0.21], "H162": [-1.92, -3.76, 1.08], "N183": [-4.23, -1.67, -0.59], "N7": [5.26, 0.02, 1.82]}}, {"charge": "0", "net_spin_moment_mu_B": 1, "atoms": [{"atom": "F293", "bonds_angstrom": {"Si188": 1.607}, "iao_charge": -0.52}, {"atom": "F294", "bonds_angstrom": {"Si221": 1.626}, "iao_charge": -0.53}, {"atom": "Si187", "bonds_angstrom": {"N251": 1.719, "N292": 1.764, "N258": 1.768, "Si192": 2.402}, "bond_angles_degrees": [94.0, 97.6, 106.5, 106.5, 114.9, 137.3], "iao_charge": 1.14, "iao_charge_in_the_clean_stack": 1.45}, {"atom": "Si192", "bonds_angstrom": {"N254": 1.74, "N2": 1.802, "N244": 1.832, "Si187": 2.402}, "bond_angles_degrees": [94.0, 102.2, 103.5, 108.5, 110.4, 136.1], "iao_charge": 1.06, "iao_charge_in_the_clean_stack": 1.42}, {"atom": "Si188", "bonds_angstrom": {"F293": 1.607, "N249": 1.669, "N259": 1.672, "N4": 1.69}, "bond_angles_degrees": [98.6, 102.8, 103.4, 112.8, 116.7, 118.6], "iao_charge": 1.62, "iao_charge_in_the_clean_stack": 1.49}, {"atom": "N9", "bonds_angstrom": {"Al30": 1.875, "Al16": 1.892, "Ga25": 1.924}, "bond_angles_degrees": [114.5, 118.8, 122.2], "iao_charge": -0.69, "iao_charge_in_the_clean_stack": -0.96}, {"atom": "Si221", "bonds_angstrom": {"F294": 1.626, "N183": 1.737, "N251": 1.737, "N244": 1.777}, "bond_angles_degrees": [95.8, 100.3, 104.7, 106.3, 119.4, 125.1], "iao_charge": 1.6, "iao_charge_in_the_clean_stack": 1.44}], "distances_across_the_defect_angstrom": {"Si187–Si192": 2.4, "Si192–Si188": 3.82, "Si187–Si188": 3.83}, "new_bonds_angstrom": {"Si187–Si192": 2.4, "Si188–F293": 1.61, "Si221–F294": 1.63}, "broken_bonds_angstrom": {"N9–Si221": 3.19}, "largest_move_of_a_host_atom_angstrom": {"within 5 Å": 0.75, "beyond": 0.52}, "hirshfeld_spins": {"N9": 0.72}, "hyperfine_couplings_MHz": [{"atom": "F294", "isotope": "F-19", "isotropic": 191.8, "principal_values": [115.0, 115.2, 345.3]}, {"atom": "N9", "isotope": "N-14", "isotropic": 29.7, "principal_values": [-9.9, -9.2, 108.3]}, {"atom": "Al30", "isotope": "Al-27", "isotropic": -30.3, "principal_values": [-31.1, -30.7, -28.9]}, {"atom": "Al16", "isotope": "Al-27", "isotropic": -26.4, "principal_values": [-27.1, -26.8, -25.3]}], "localised_orbitals": [{"eV": 2.51, "spin": "down", "filling": 0.0, "share_on_the_near_atoms": 0.75, "largest_shares": {"N9": 0.65}}], "included_correction_for_periodic_images_eV": 0.0}, {"charge": "−1", "net_spin_moment_mu_B": 0, "atoms": [{"atom": "F293", "bonds_angstrom": {"Si188": 1.609}, "iao_charge": -0.54}, {"atom": "F294", "bonds_angstrom": {"Si187": 1.738, "Si192": 1.739}, "bond_angles_degrees": [121.3], "iao_charge": -0.42}, {"atom": "Si187", "bonds_angstrom": {"N251": 1.677, "N292": 1.686, "N258": 1.71, "F294": 1.738}, "bond_angles_degrees": [93.6, 104.4, 105.2, 110.1, 119.1, 120.3], "iao_charge": 1.56, "iao_charge_in_the_clean_stack": 1.45}, {"atom": "Si192", "bonds_angstrom": {"N254": 1.7, "N2": 1.703, "N244": 1.707, "F294": 1.739}, "bond_angles_degrees": [93.5, 104.7, 106.8, 113.7, 117.2, 119.7], "iao_charge": 1.55, "iao_charge_in_the_clean_stack": 1.42}, {"atom": "Si188", "bonds_angstrom": {"F293": 1.609, "N259": 1.663, "N249": 1.685, "N4": 1.709}, "bond_angles_degrees": [97.8, 102.3, 107.0, 112.4, 113.8, 120.6], "iao_charge": 1.62, "iao_charge_in_the_clean_stack": 1.49}, {"atom": "N9", "bonds_angstrom": {"Al30": 1.801, "Al16": 1.808, "Ga25": 1.861}, "bond_angles_degrees": [113.0, 113.1, 118.7], "iao_charge": -1.07, "iao_charge_in_the_clean_stack": -0.96}, {"atom": "Si221", "bonds_angstrom": {"N251": 1.789, "N183": 1.801, "N244": 1.812, "Si189": 2.313}, "bond_angles_degrees": [88.6, 103.1, 104.4, 110.0, 120.0, 130.8], "iao_charge": 1.12, "iao_charge_in_the_clean_stack": 1.44}, {"atom": "Si189", "bonds_angstrom": {"N235": 1.679, "N257": 1.751, "N248": 1.805, "Si221": 2.313}, "bond_angles_degrees": [97.4, 108.2, 108.6, 110.5, 112.4, 118.3], "iao_charge": 1.11, "iao_charge_in_the_clean_stack": 1.46}], "distances_across_the_defect_angstrom": {"Si187–Si192": 3.03, "Si192–Si188": 3.86, "Si187–Si188": 4.05}, "new_bonds_angstrom": {"Si187–F294": 1.74, "Si188–F293": 1.61, "Si189–Si221": 2.31, "Si192–F294": 1.74}, "broken_bonds_angstrom": {"N9–Si221": 3.48, "Si189–N273": 3.34}, "largest_move_of_a_host_atom_angstrom": {"within 5 Å": 1.15, "beyond": 0.7}, "included_correction_for_periodic_images_eV": 0.07}, {"charge": "−2", "net_spin_moment_mu_B": 1, "atoms": [{"atom": "F293", "bonds_angstrom": {"Si232": 1.676}, "iao_charge": -0.58}, {"atom": "F294", "bonds_angstrom": {"Si221": 1.618}, "iao_charge": -0.53}, {"atom": "Si187", "bonds_angstrom": {"N258": 1.732, "N251": 1.734, "N292": 1.751, "Si192": 2.408}, "bond_angles_degrees": [92.4, 96.3, 104.2, 105.2, 118.0, 142.0], "iao_charge": 1.12, "iao_charge_in_the_clean_stack": 1.45}, {"atom": "Si192", "bonds_angstrom": {"N254": 1.742, "N2": 1.782, "N244": 1.838, "Si187": 2.408}, "bond_angles_degrees": [94.1, 101.6, 104.3, 108.8, 109.7, 136.4], "iao_charge": 1.01, "iao_charge_in_the_clean_stack": 1.42}, {"atom": "Si188", "bonds_angstrom": {"N249": 1.699, "N259": 1.711, "N4": 1.721}, "bond_angles_degrees": [108.0, 112.3, 114.1], "iao_charge": 1.12, "iao_charge_in_the_clean_stack": 1.49}, {"atom": "N9", "bonds_angstrom": {"Al30": 1.794, "Al16": 1.813, "Ga25": 1.844}, "bond_angles_degrees": [114.3, 117.4, 122.4], "iao_charge": -1.08, "iao_charge_in_the_clean_stack": -0.96}, {"atom": "Si221", "bonds_angstrom": {"F294": 1.618, "N183": 1.744, "N251": 1.759, "N244": 1.791}, "bond_angles_degrees": [92.2, 101.1, 101.2, 113.9, 120.6, 123.7], "iao_charge": 1.6, "iao_charge_in_the_clean_stack": 1.44}], "distances_across_the_defect_angstrom": {"Si187–Si192": 2.41, "Si187–Si188": 3.44, "Si192–Si188": 3.48}, "new_bonds_angstrom": {"Si187–Si192": 2.41, "Si221–F294": 1.62, "Si223–N250": 2.06, "Si232–F293": 1.68}, "broken_bonds_angstrom": {"N9–Si221": 3.11}, "largest_move_of_a_host_atom_angstrom": {"within 5 Å": 0.73, "beyond": 0.17}, "hirshfeld_spins": {"Si188": 0.47, "N249": 0.07}, "hyperfine_couplings_MHz": [{"atom": "Si188", "isotope": "Si-29", "isotropic": -634.2, "principal_values": [-743.0, -580.2, -579.4]}, {"atom": "Si192", "isotope": "Si-29", "isotropic": -40.1, "principal_values": [-46.9, -37.6, -35.8]}, {"atom": "N259", "isotope": "N-14", "isotropic": 30.2, "principal_values": [27.3, 27.6, 35.7]}, {"atom": "N249", "isotope": "N-14", "isotropic": 21.8, "principal_values": [17.9, 18.2, 29.3]}], "localised_orbitals": [{"eV": 2.33, "spin": "up", "filling": 1.0, "share_on_the_near_atoms": 0.69, "largest_shares": {"Si188": 0.41, "N249": 0.09, "N259": 0.07, "N4": 0.07}}, {"eV": 4.69, "spin": "down", "filling": 0.0, "share_on_the_near_atoms": 0.66, "largest_shares": {"Si188": 0.37, "Si192": 0.07, "N249": 0.06, "Si187": 0.06}}], "included_correction_for_periodic_images_eV": 0.31}, {"charge": "−3", "net_spin_moment_mu_B": 0, "atoms": [{"atom": "F293", "bonds_angstrom": {"Si232": 1.688}, "iao_charge": -0.58}, {"atom": "F294", "bonds_angstrom": {"Si221": 1.634}, "iao_charge": -0.55}, {"atom": "Si187", "bonds_angstrom": {"N251": 1.71, "N258": 1.754, "N292": 1.766, "Si192": 2.391}, "bond_angles_degrees": [85.4, 101.9, 105.5, 119.2, 120.0, 122.8], "iao_charge": 1.12, "iao_charge_in_the_clean_stack": 1.45}, {"atom": "Si192", "bonds_angstrom": {"N254": 1.76, "N2": 1.797, "Si187": 2.391, "Si188": 2.423}, "bond_angles_degrees": [92.8, 101.6, 102.6, 104.8, 114.9, 139.9], "iao_charge": 0.71, "iao_charge_in_the_clean_stack": 1.42}, {"atom": "Si188", "bonds_angstrom": {"N259": 1.72, "N4": 1.735, "N249": 1.736, "Si192": 2.423}, "bond_angles_degrees": [101.1, 105.3, 108.6, 112.8, 113.9, 115.3], "iao_charge": 1.13, "iao_charge_in_the_clean_stack": 1.49}, {"atom": "N9", "bonds_angstrom": {"Al30": 1.794, "Al16": 1.814, "Ga25": 1.852}, "bond_angles_degrees": [116.4, 119.0, 123.9], "iao_charge": -1.06, "iao_charge_in_the_clean_stack": -0.96}, {"atom": "Si221", "bonds_angstrom": {"F294": 1.634, "N244": 1.647, "N183": 1.765, "N251": 1.782}, "bond_angles_degrees": [90.6, 98.5, 107.0, 117.6, 119.3, 121.3], "iao_charge": 1.56, "iao_charge_in_the_clean_stack": 1.44}, {"atom": "N244", "bonds_angstrom": {"Si221": 1.647, "Si219": 1.655}, "bond_angles_degrees": [163.7], "iao_charge": -1.18, "iao_charge_in_the_clean_stack": -1.06}], "distances_across_the_defect_angstrom": {"Si187–Si192": 2.39, "Si192–Si188": 2.42, "Si187–Si188": 3.49}, "new_bonds_angstrom": {"Si187–Si192": 2.39, "Si188–Si192": 2.42, "Si221–F294": 1.63, "Si223–N250": 2.06, "Si232–F293": 1.69}, "broken_bonds_angstrom": {"N9–Si221": 3.29, "Si192–N244": 3.24}, "largest_move_of_a_host_atom_angstrom": {"within 5 Å": 0.88, "beyond": 0.25}, "localised_orbitals": [{"eV": 1.95, "spin": "both", "filling": 1.0, "share_on_the_near_atoms": 0.69, "largest_shares": {"Si192": 0.19, "Si187": 0.13, "Si188": 0.13, "N254": 0.08}}], "included_correction_for_periodic_images_eV": 0.77}], "higher_forms_with_the_passivant": {"charge +2": {"r²SCAN": [{"eV_higher": 0.1, "net_spin_moment_mu_B": 1, "new_bonds_angstrom": {"N7–Si188": 1.91, "Si187–F293": 1.78, "Si192–F293": 1.72, "Si221–F294": 1.61}, "broken_bonds_angstrom": {"Si221–N251": 2.8}}, {"eV_higher": 0.22, "net_spin_moment_mu_B": 1, "new_bonds_angstrom": {"N7–Si188": 1.91, "H172–N251": 1.02, "Si187–F293": 1.78, "Si192–F293": 1.72, "Si221–F294": 1.61}, "broken_bonds_angstrom": {"N171–H172": 1.9, "Si221–N251": 2.89}}, {"eV_higher": 1.25, "net_spin_moment_mu_B": 1, "new_bonds_angstrom": {"Si187–F293": 1.77, "Si188–F294": 1.64, "Si192–F293": 1.73}}]}, "charge +1": {"r²SCAN": [{"eV_higher": 0.03, "net_spin_moment_mu_B": 0, "new_bonds_angstrom": {"N7–Si188": 1.89, "Si187–F293": 1.78, "Si192–F293": 1.72, "Si221–F294": 1.61}, "broken_bonds_angstrom": {"N9–Si221": 2.86}}, {"eV_higher": 0.31, "net_spin_moment_mu_B": 0, "new_bonds_angstrom": {"N7–Si188": 1.9, "H162–N173": 1.03, "Si187–F293": 1.79, "Si192–F293": 1.72, "Si221–F294": 1.63}, "broken_bonds_angstrom": {"N15–H162": 2.25}}, {"eV_higher": 0.39, "net_spin_moment_mu_B": 0, "new_bonds_angstrom": {"N7–Si188": 1.92, "H172–N251": 1.08, "Si187–F293": 1.8, "Si192–F293": 1.71, "Si221–F294": 1.6}, "broken_bonds_angstrom": {"N171–H172": 1.65, "Si221–N251": 2.81}}, {"eV_higher": 0.42, "net_spin_moment_mu_B": 0, "new_bonds_angstrom": {"Si187–F293": 1.75, "Si188–F294": 1.6, "Si192–F293": 1.73}}, {"eV_higher": 1.48, "net_spin_moment_mu_B": 0, "new_bonds_angstrom": {"N7–Si188": 1.91, "Si187–F294": 1.77, "Si190–F293": 1.71, "Si192–F294": 1.73, "Si223–N250": 2.24}}, {"eV_higher": 1.67, "net_spin_moment_mu_B": 0, "new_bonds_angstrom": {"N7–Ga52": 2.32, "Si187–F293": 1.76, "Si188–F294": 1.63, "Si192–F293": 1.74}}]}, "charge 0": {"r²SCAN": [{"eV_higher": 0.34, "net_spin_moment_mu_B": 1, "new_bonds_angstrom": {"Si187–Si192": 2.39, "Si188–F293": 1.61, "Si221–F294": 1.62}, "broken_bonds_angstrom": {"Si221–N251": 2.86}}, {"eV_higher": 0.39, "net_spin_moment_mu_B": 1, "new_bonds_angstrom": {"N7–Si188": 1.88, "Si187–F293": 1.7, "Si192–F293": 1.9, "Si221–F294": 1.62}, "broken_bonds_angstrom": {"N9–Si221": 2.95}}, {"eV_higher": 0.65, "net_spin_moment_mu_B": 1, "new_bonds_angstrom": {"Si187–Si226": 2.34, "Si188–F293": 1.62, "Si192–N251": 1.79, "Si196–F294": 1.83}, "broken_bonds_angstrom": {"Si226–N251": 3.36}}, {"eV_higher": 0.85, "net_spin_moment_mu_B": 1, "new_bonds_angstrom": {"Si187–F294": 1.78, "Si188–F293": 1.6, "Si192–F294": 1.72}, "broken_bonds_angstrom": {"Si221–N251": 2.25}}, {"eV_higher": 0.92, "net_spin_moment_mu_B": 1, "new_bonds_angstrom": {"Si187–F294": 1.65, "Si188–F293": 1.61}}, {"eV_higher": 1.01, "net_spin_moment_mu_B": 1, "new_bonds_angstrom": {"Si187–F294": 1.69, "Si188–F293": 1.59, "Si192–F294": 1.91}}]}, "charge −1": {"r²SCAN": [{"eV_higher": 0.23, "net_spin_moment_mu_B": 0, "new_bonds_angstrom": {"Si187–Si192": 2.41, "Si188–F293": 1.61, "Si221–F294": 1.62}, "broken_bonds_angstrom": {"N9–Si221": 3.07}}, {"eV_higher": 0.46, "net_spin_moment_mu_B": 0, "new_bonds_angstrom": {"Si187–Si192": 2.37, "Si188–F293": 1.61, "Si216–F294": 1.68}}, {"eV_higher": 0.59, "net_spin_moment_mu_B": 0, "new_bonds_angstrom": {"H162–N173": 1.03, "Si187–Si192": 2.41, "Si188–F293": 1.61, "Si221–F294": 1.61}, "broken_bonds_angstrom": {"N9–Si221": 3.05, "N15–H162": 2.3}}, {"eV_higher": 0.72, "net_spin_moment_mu_B": 0, "new_bonds_angstrom": {"H172–N251": 1.05, "Si187–Si192": 2.4, "Si188–F293": 1.61, "Si221–F294": 1.61}, "broken_bonds_angstrom": {"N171–H172": 1.69, "Si221–N251": 2.8}}, {"eV_higher": 0.83, "net_spin_moment_mu_B": 0, "new_bonds_angstrom": {"Si187–Si226": 2.33, "Si188–F293": 1.62, "Si192–N251": 1.79, "Si196–F294": 1.73}, "broken_bonds_angstrom": {"Si226–N251": 3.34}}, {"eV_higher": 1.72, "net_spin_moment_mu_B": 0, "new_bonds_angstrom": {"Si187–Si192": 2.36, "Si187–F294": 1.71, "Si188–F293": 1.6}}, {"eV_higher": 1.88, "net_spin_moment_mu_B": 0, "new_bonds_angstrom": {"N7–Si188": 1.91, "Si187–Si192": 2.41, "Si221–F294": 1.62, "Si223–N250": 2.08, "Si232–F293": 1.68}, "broken_bonds_angstrom": {"N9–Si221": 3.04}}, {"eV_higher": 2.72, "net_spin_moment_mu_B": 0, "new_bonds_angstrom": {"N7–Si188": 1.89, "Si187–Si226": 2.35, "Si192–N251": 1.76, "Si195–F293": 1.63, "Si232–F294": 1.7}, "broken_bonds_angstrom": {"Si195–N235": 2.99, "Si226–N251": 3.35}}, {"eV_higher": 2.95, "net_spin_moment_mu_B": 0, "new_bonds_angstrom": {"Si187–F294": 1.76, "Si188–F293": 1.59, "Si192–F294": 1.73}, "broken_bonds_angstrom": {"Si221–N244": 2.62, "Si221–N251": 2.67}}]}, "charge −3": {"r²SCAN": [{"eV_higher": 1.53, "net_spin_moment_mu_B": 0, "new_bonds_angstrom": {"N1–Ga46": 2.27, "Si187–Si192": 2.38, "Si187–F293": 1.7, "Si188–Si192": 2.42, "Si196–F294": 1.69}, "broken_bonds_angstrom": {"N9–Si221": 3.12, "Si187–N258": 2.3, "Si192–N244": 3.41}}, {"eV_higher": 1.79, "net_spin_moment_mu_B": 0, "new_bonds_angstrom": {"Si187–Si192": 2.38, "Si188–Si192": 2.41, "Si196–F293": 1.73, "Si232–F294": 1.71}, "broken_bonds_angstrom": {"Si192–N244": 3.39}}]}}, "charges_tried_and_not_held_with_the_passivant": {"HSE06": {"+3": "a hole lay in the stack's own filled states, wholly or in part"}, "r²SCAN": {"+4": "a hole lay in the stack's own filled states, wholly or in part", "+3": "a hole lay in the stack's own filled states, wholly or in part"}}, "run_times": ["r²SCAN relaxation in our DFT code, 42 runs (291 to 293 atoms): 58 to 2,036 s each on 16 vCPUs (AMD EPYC, AMD EPYC 9755, Intel Xeon, Intel Xeon 6975P-C).", "search of the defect's forms with the learned potential PET-MAD, 6 runs (291 to 293 atoms): 525 to 1,302 s each on 16 vCPUs (AMD EPYC, Intel Xeon).", "r²SCAN single point with a search for lower states in our DFT code, 7 runs (291 to 293 atoms): 137 to 375 s each on 16 vCPUs (AMD EPYC, Intel Xeon, Intel Xeon 6975P-C).", "r²SCAN rough single points on the proposed forms in our DFT code, 17 runs (291 to 293 atoms): 87 to 304 s each on 16 vCPUs (AMD EPYC, AMD EPYC 9755, Intel Xeon, Intel Xeon 6975P-C).", "relaxations with a learned potential, and not DFT, 20 runs (291 to 293 atoms): 4 to 32 s each on one shared H100.", "HSE06 relaxation in our DFT code, 5 runs (291 to 293 atoms): 342 to 1,275 s each on 16 vCPUs (AMD EPYC, Intel Xeon, Intel Xeon 6975P-C, Intel Xeon Platinum 8259CL).", "HSE06 single point with a search for lower states in our DFT code, 4 runs (291 to 292 atoms): 33 to 54 s each on one H200.", "HSE06 relaxation in our DFT code, 2 runs (291 to 293 atoms): 387 to 774 s each on 32 vCPUs (AMD EPYC).", "r²SCAN relaxation in our DFT code, 70 runs (291 to 293 atoms): 11 to 48 s each on one H100.", "r²SCAN single point with a search for lower states in our DFT code, 10 runs (291 to 293 atoms): 12 to 31 s each on one H100.", "HSE06 relaxation in our DFT code, 12 runs (291 to 293 atoms): 14 to 49 s each on one H100.", "HSE06 single point with a search for lower states in our DFT code, 9 runs (291 to 293 atoms): 38 to 70 s each on one H100.", "HISS single point with a search for lower states in our DFT code, 9 runs (291 to 293 atoms): 50 to 89 s each on one H100.", "HISS single point with a search for lower states in our DFT code, 3 runs (291 to 292 atoms): 49 to 61 s each on one H200.", "TASK single point with a search for lower states in our DFT code, 9 runs (291 to 293 atoms): 12 to 27 s each on one H100.", "TASK single point with a search for lower states in our DFT code, 3 runs (291 to 292 atoms): 134 to 213 s each on 16 vCPUs (AMD EPYC, Intel Xeon).", "HSE06 single point with a search for lower states in our DFT code, 3 runs (293 atoms): 1,108 to 1,239 s each on 32 vCPUs (AMD EPYC 9755, Intel Xeon)."]}